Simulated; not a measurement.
{"formula": "Hf2ZrMo", "space_group": "P4/mmm", "property": "optical response and colour of a metal", "method": {"name": "r²SCAN", "program": "dft", "known_error": "In our tests on 21 metals, its reflectance near 633 nm missed the measured one by 4 percentage points in the median, but by 19 to 28 in copper, TiN and AuAl₂, and in an earlier test by 38 in VN."}, "notes": ["The spectrum is that of independent particles, without local fields or spin–orbit coupling. The free electrons' damping isn't calculated, but taken as 0.1 eV. The transitions between bands are smeared by 0.1 eV, and their lifetimes, which would smooth peaks and dips, are left out.", "A reflectance is a flat surface's at normal incidence, and the colour is that of its mirror reflection in daylight. They and ε are means over polarisations. The film is free-standing and has that mean ε, and the sunlight is AM1.5G. The sphere is far smaller than the wavelength, and a value for a range is a mean over photon energy. The dip is the lowest clear local minimum from 390 to 750 nm, and its place is only rough.", "The lowest plasmon is taken as the first energy at which ε₁ rises through zero with an ε₂ under 2, or under 5 if that zero is sharp. The strongest peak of energy loss can lie far higher. Over 8 eV ε₁ often grazes zero, so the plasmon can be many eV wide, and another zero could have counted. Its energy hasn't been tested against measurement."], "structure": {"cell": {"a": 3.357, "c": 7.301}, "sites": [["Hf", "2g", 0, 0, 0.2871], ["Zr", "1c", 0.5, 0.5, 0], ["Mo", "1d", 0.5, 0.5, 0.5]], "relaxed_in": "r²SCAN", "starting_structure": "a calculated one from the Alexandria database"}, "values": {"unscreened_plasma_energy_of_free_electrons_eV": 5.35, "least_unscreened_plasma_energy_over_polarisations_eV": 4.06, "polarisation_of_plasmon_and_onset": "across c", "lowest_plasmon_eV": 13.29, "interband_onset_eV": null, "reflectance_percent": {"450 nm": 43, "550 nm": 49, "633 nm": 55, "650 nm": 55}, "permittivity_at_633_nm": {"ε1": -3.4, "ε2": 16}, "dip_in_reflectance": {"wavelength_nm": 420, "reflectance_percent": 43}, "interband_ε2": {"0.5 eV": 63, "0.75 eV": 59, "1 eV": 33, "1.25 eV": 21, "1.5 eV": 24, "2 eV": 15, "3 eV": 14, "5 eV": 12}, "plasmonic_quality_−ε1/ε2_at_633_nm": 0.21, "colour_CIELAB": {"L*": 76, "a*": 3, "b*": 6, "C*": 7}, "sunlight_absorbed_by_an_opaque_piece_percent": 39, "daylight_through_a_10_nm_film_percent": 31, "width_of_hyperbolic_range_eV": 0.0, "absorption_of_a_small_sphere_in_water_um2_per_um3": {"400 to 700 nm": 16, "700 to 1350 nm": 5.3}, "mean_interband_ε2_from_800_to_2500_nm": 40}, "ground_state": {"method": "r²SCAN", "program": "dft", "energy_above_hull_meV_per_atom": 99, "magnetic_order": "none"}, "notes_on_the_results": {"notes": ["The free electrons' plasma energy is 5.35 eV (5.9 across c and 4.1 along c). The plasmon is given for light polarised across c, where the crystal conducts best. That polarisation's ε₁ first rises through zero at 2.40 eV, but with an ε₂ of 12 that is too damped to count as a plasmon. The lowest zero that is sharp, or has little loss, is the plasmon at 13.29 eV.", "Up to 8 eV, the mean ε₂ of the transitions between bands has a local peak of 17 at 4.0 eV. For light polarised across c, the ε₂ of the transitions between bands is already over 1 at 0.3 eV, the lowest energy that is looked at, so no onset is given. A clear window, in which it stays under 1 just above the plasmon, is looked for only where the plasmon lies under 5 eV.", "At 633 nm, by axis, ε is −5.4 + 17i across c and 0.75 + 15i along c. Depending on the polarisation, it reflects 58% across c and 48% along c, a contrast of 10 points.", "The absorption of a small sphere of it in water has no strong, clear peak between 0.5 and 5 eV, but rises to 42 μm² per μm³ by 5 eV. The sphere's plasmon needs ε₁ near −3.5 and a small ε₂.", "From 1.93 eV to 2.39 eV, ε₁ is negative for one polarisation and positive for another, and that is the widest of several such stretches. But to count as hyperbolic it has to be larger in size than ε₂ in both, and no such range is 0.05 eV wide. Within that stretch it comes nearest at 2.22 eV, where ε is −2.7 + 13i across c and 3.0 + 15i along c."]}, "run_times": {"this_property": ["r²SCAN single point with independent-particle optics (4 atoms, 648 k-points, 324-point k-mesh for the optics, 86 bands, k·p interpolation between the k-points): 40 s on 4 vCPUs (Intel Xeon)."]}}